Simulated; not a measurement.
{"formula": "Nb3O2Cl5", "space_group": "Pnnm", "property": "refractive index and optical absorption", "method": {"name": "r²SCAN by independent particles, moved to HSE06's gap, without excitons, local fields, phonons or spin–orbit coupling", "program": "dft", "known_error": "In our tests on 54 crystals with direct gaps over 1.2 eV, it missed the refractive index measured below the gap by 3% on average, while Abbe numbers were about a quarter too high, and absorption near the edge was often only half the measured."}, "notes": ["The onsets share the error of HSE06's gap. We have no test on such crystals, and in our tests on other compounds of early transition metals HSE06 was usually wider than the measured gap, mostly an edge of absorption, by 0.4 to 1.0 eV."], "values": {"refractive_index_at_long_wavelengths": 2.45, "electronic_permittivity": 6.0, "refractive_index_at_589_nm": 2.67, "refractive_index_at_589_nm_by_polarisation": {"along a": 2.73, "along b": 2.48, "along c": 2.8}, "birefringence_at_long_wavelengths": 0.358, "birefringence_at_589_nm": 0.316, "abbe_number": null, "onset_of_direct_absorption_at_1_per_μm_eV": 1.85, "onset_above_band_gap_eV": 0.04, "onset_of_direct_absorption_at_10_per_μm_eV": 2.25, "direct_absorption_at_589_nm_per_μm": 7.2, "efficiency_of_an_ideal_solar_cell_0.5_μm_thick_by_direct_absorption_percent": 25.1}, "structure": {"cell": {"a": 8.091, "b": 14.679, "c": 6.728}, "sites": [["Nb", "4g", 0.027, 0.136, 0], ["Nb", "8h", 0.2388, 0.2399, 0.2104], ["O", "8h", 0.0098, 0.7738, 0.2204], ["Cl", "4e", 0, 0, 0.2385], ["Cl", "4g", 0.2094, 0.3725, 0], ["Cl", "4g", 0.2277, 0.6305, 0], ["Cl", "4g", 0.2946, 0.8578, 0], ["Cl", "4g", 0.3273, 0.1123, 0]], "relaxed_in": "r²SCAN", "starting_structure": "a measured one from the Crystallography Open Database"}, "ground_state": {"method": "r²SCAN", "program": "dft", "energy_above_hull_meV_per_atom": 0, "magnetic_order": "none"}, "notes_on_the_results": {"notes": ["Every transition is moved up by 0.73 eV, which makes the least direct gap 1.83 eV, as in HSE06. That is also its band gap, to within 0.02 eV.", "The transition across r²SCAN's least direct gap, at Γ, is weak: its Kane energy 2|p|²/m is 0.10 eV, as a mean over polarisations (0.00 along a, 0.00 along b and 0.30 along c). That is summed over the 2 transitions within about 0.03 eV of the lowest. The first transition at that point whose mean Kane energy is 1 eV or more lies 2.19 eV higher.", "Some polarisation reaches 1 per μm at 1.84 eV, and at 1.98 eV all of them do, a spread of 0.14 eV. By axis, it is first reached at 1.98 eV along a, 1.94 eV along b and 1.84 eV along c.", "Up to 9 eV, the mean ε₂, smoothed by 0.1 eV, has peaks of 2.1 at 2.3 eV, 3.7 at 3.4 eV and 11 at 4.4 eV.", "Light of 589 nm lies above the direct gap, so the index there is the real part of a complex one, which we haven't tested and which can change fast with the wavelength. The mean index doesn't rise from 656 nm to 486, where it is 2.89 and 2.44, so it has no Abbe number.", "Sunlight (AM1.5G) offers 19.2 mA/cm² above the band gap of 1.82 eV, of which a film 500 nm thick on a mirror, with no reflection at its front, absorbs 18.0. With only the radiative loss of a perfect absorber with that gap, a film's efficiency would be 25.1%.", "The remaining notes are on the crystal's structure and ground state.", "At its size, the gap in r²SCAN is typically 20 to 40% too narrow, by our tests, and can be under half the real one."]}, "run_times": {"this_property": ["HSE06 single point with band energies (40 atoms, 12 k-points, bands at 7 k-points): 40 s on 32 vCPUs (AMD EPYC).", "r²SCAN single point with independent-particle optics (40 atoms, 24 k-points, 12-point k-mesh for the optics, 385 bands, k·p interpolation between the k-points): 3.6 min on 4 vCPUs (AMD EPYC).", "r²SCAN single point with independent-particle optics (40 atoms, 24 k-points, 1 k-point for the optics, 116 empty bands): 31 s on 16 vCPUs (AMD EPYC).", "Together these used 44 vCPU-minutes."]}}